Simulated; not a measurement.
{"formula": "MgIrCuZn", "space_group": "F-43m", "property": "plasma frequency and Fermi velocity", "method": {"name": "r²SCAN", "program": "The DFT code and BoltzTraP2 26.3.1", "known_error": "In our tests on 28 metals, its plasma frequencies missed the measured ones by 13% in the median and were mostly too high, most of all in the magnets Fe and FeSn, at 1.7 and 2.6 times the measured."}, "notes": ["BoltzTraP2 interpolated the bands from 120 irreducible k-points. The sums over the Fermi surface are at 300 K, without spin–orbit coupling. The plasma frequency is Drude's, unscreened. All electrons are taken to have one mean free path λ, which isn't calculated. Correlations that make electrons heavier are left out."], "structure": {"cell": {"a": 6.05}, "sites": [["Mg", "4a", 0, 0, 0], ["Ir", "4c", 0.25, 0.25, 0.25], ["Cu", "4d", 0.75, 0.75, 0.75], ["Zn", "4b", 0.5, 0.5, 0.5]], "relaxed_in": "r²SCAN", "starting_structure": "a calculated one from the Open Quantum Materials Database"}, "values": {"plasma_frequency_eV": 6.72, "rms_fermi_velocity_1e5_m_per_s": 8.58, "resistivity_times_mean_free_path_1e-16_ohm_m2": 9.81}, "ground_state": {"method": "r²SCAN", "program": "dft", "energy_above_hull_meV_per_atom": 69, "magnetic_order": "none"}, "notes_on_the_results": {"notes": ["On their own k-mesh, these sums have 0.32 states per eV and atom at the Fermi level."]}, "run_times": {"this_property": ["r²SCAN single point with band energies, 3 runs (4 atoms, 9×9×9 k-mesh): from 7 s (bands at 56 k-points) to 14 s (bands at 320 k-points) on 4 vCPUs (AMD EPYC), summing to 29 s.", "BoltzTraP2, band interpolation and Boltzmann transport, 2 runs (4 atoms, 3 bands): 6 s (120 irreducible k-points) and 8 s (56 irreducible k-points) on 4 vCPUs (AMD EPYC).", "Together these used 2.9 vCPU-minutes."]}}